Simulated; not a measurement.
{"title": "A matched pair for the selective deposition of HfO₂: Hf(NMe₂)₄, with MeSO₃H as the inhibitor, on Cu(111) and on SiO₂", "precursor": "Hf(NMe₂)₄ [tetrakis(dimethylamido)hafnium]", "inhibitor": "MeSO₃H [methanesulfonic acid]", "co-reactant": "H₂O [water]", "series": ["Selective deposition: Hf(NMe₂)₄ [tetrakis(dimethylamido)hafnium], after each inhibitor, on two surfaces. The first is bare Cu(111), and the second is amorphous SiO₂ with 4.1 OH per nm²"], "method": "Plane-wave PAW DFT, on periodic slabs. Learned potentials quenched any glass and proposed the poses and paths, and r²SCAN+rVV10 refined the lowest, so it gives the structures, bond lengths and charges. The other functionals' energies are single points on those structures, with hybrids only where the slab has a gap. A lower pose or path may exist, and only a few sorts of first reaction were searched. On a layer those were up to three sorts at what is left of the surface, and one attack on the inhibitor.", "known_errors": "Such calculations failed our test of whether they predict a measured selectivity. A kinetic rule, which we fixed beforehand, turned their energies into a call of growth on one surface, on the other, or with no selectivity. It was right for 22 of 50 published cases (44%), where always saying “no selectivity” is right for 25. Of the 25 selective cases it got 6 and had 3 backwards, and it called 9 of the other 25 selective. Where all the functionals agreed it was right for 19 of 38. On 24 further cases it got 11, as does that same guess. This tests the slabs, the energies and that rule together, and says nothing of any one energy's accuracy. The simpler comparisons of rates that are given here weren't tested themselves, and neither they nor the methods' agreement should be read as a forecast of whether or where a film grows. Each surface is one small, ideal patch, which is taken to stay as it is. A rate is that of the most reactive site that was found, however scarce, so a face with few such sites can seem as reactive as one with many. Steps, grain boundaries, dirt, later reactions, the precursor's decomposition in the gas and the growth of nuclei are left out, so a ratio of first steps' rates isn't a film's selectivity. This method's transition states missed our check against measurements: r²SCAN+rVV10 put 18 of 19, mostly of small molecules on silicon and metals, lower against the gas than experiments do, and was off by 0.38 eV on average (76% of their mean size, or 3.7 decades in a rate at 250 °C), and rev-vdW-DF2 by 0.30 eV (59%). A second check judged r²SCAN+rVV10's mean errors by pass marks that we fixed beforehand. Its measurements are mostly of small molecules, and its desorptions mostly of weakly bound ones, near 200 K. The 55 free-energy barriers to desorption from metals were 22% off, mostly too high, which passes, but is no better than guessing one value for all (rev-vdW-DF2 was 30% off, mostly too low, and misses). Without Au and Ag r²SCAN+rVV10's error is 32%, which would miss. The 31 on bare oxides and graphite were 18% off, which passes (rev-vdW-DF2 was 29% off, and misses). The 20 prefactors of desorption were 1.5 decades off, mostly too high, which only just passes, but is no better than guessing one value for all. The 16 free-energy barriers to a first reaction on metals were 26% off, mostly too low, which misses (rev-vdW-DF2 was 26% off, mostly too low, and misses). The 14 free-energy barriers to a layer's decomposition on metals were 51% off, mostly too high, which misses, and is no better than guessing one value for all (rev-vdW-DF2 was 50% off, and misses). The worst was four times too high, in a perfect layer that left its fragments no free site, and 3 more layers gave no value. The 10 chances that a precursor reacts at a collision were 4.2 decades off, too high in 8, which misses, and is no better than guessing one value for all (rev-vdW-DF2 was 4.0 decades off, too high in 8, and misses). About half of those references are our estimates from the dose that saturates a face, whereas the calculation is for its best site. The 12 chances that H₂ or CH₄ reacts at a collision with a metal were 1.6 decades off, too high in 12, which passes (rev-vdW-DF2 was 1.0 decades off, too high in 10, and passes). The 43 full layers' densities were 27% off, which misses. On metals the outcome was right for 42 of 43 molecules that react on heating, and 18 of 27 that leave whole, which misses. Another 5 of its slowest cases hadn't ended. No rate was checked for a precursor of Mo, Ru or Hf, on a native oxide, or for any precursor on a layer. The SiO₂ slab isn't in its lowest form. The values here count from the slab as it was prepared, unless they say otherwise.", "definitions": "Energies are electronic ones, in eV, with no zero-point term. A binding energy, a top and a reaction energy count from the surface and the molecule apart, and are negative where they lie lower. A reaction's top is its highest saddle, or what stands in for one, and its products may lie higher still. Its barrier is that top above the whole molecule's bound state, as it's given. No barrier was searched between that state and the gas or a path's start, so the desorption barrier is taken as the binding's size. A reaction's values are those of the site where its path was followed, and its product may lie lower at another. A table of the fastest reaction's rates takes each method's own fastest at each temperature. But on a layer each reaction's way in from the gas was followed too, and gives the top where it's the harder step. A layer's loss counts from the intact layer, with any co-reactant apart. It's that of one of the better-held molecules, so a weaker one may go sooner, and the last ones later. A method that has no value for it is given r²SCAN+rVV10's in the fates. Those and the uptakes are a freshly dosed layer's, before any co-reactant. A star marks what is bound to the surface, and ·H a molecule or ligand that has taken up a hydrogen.", "rates": {"about": "Rates are by transition-state theory, from each named method's energies on r²SCAN+rVV10's structures, with a value for each temperature. The spread is the range of the methods' logarithms. rev-vdW-DF2 and optB88-vdW are close kin, so their agreement shows little. Gases are ideal, with their translation, rigid rotation, symmetry number and spin. Calculated vibrations are r²SCAN+rVV10's harmonic ones, of the whole molecule and of the surface's light atoms that it engages. A small imaginary one counts as real, and any under 50 cm⁻¹ is raised to that. Estimated vibrations come from a rule of ours, which turns a gas's rigid motions into soft vibrations and is fitted to calculated ones, so their prefactors are only typical ones. On 919 calculated states, most of them outside that fit, it misses the free energy's thermal part by 12% on average (about 13-fold in a rate at 280 °C), and by far more with bulky ligands, so it's shifted to match a like calculated state where there is one. For a bulky precursor that is bonded or reacting on an insulator's layer, that shift instead comes from fits of ours to how tightly its structure is held, made on about 4,000 calculated states. With each face left out in turn, they miss those states' thermal part by 5% on average (about threefold in a rate at 250 °C). They're less sure in the most crowded states, and at a top that is no saddle. On a conductor's layer the same fits are used, and are less sure, since they were made on insulators. They're corrected there by half of their mean miss on the clean face, for that precursor or else for others. Every site is taken to cover 0.2 nm², to match the calculated one, to ignore its neighbours and to trap each molecule that strikes it while it's empty. Desorption follows from that by detailed balance. “At once” marks a constant over kT/h, about 10¹³ s⁻¹, where this theory fails and no spread is given. A reaction's rate is how fast an unreacted site is converted for good, if that were its only reaction. A product can fall back until its by-product leaves, or until a further step uses it up, which is assumed to take a second. Only the time that a site spends unreacted is counted, so a rate can exceed that step's. A layer's group that leaves as a molecule counts as lost only once it's in the gas. An H atom that splits off an arriving molecule on a metal is assumed not to return. The rate includes the wait for a molecule, so it can't exceed the collisions, and methods that all reach that limit may still differ on the barrier. Tunnelling, other conformers and a weakly bound molecule's free gliding are left out, so the spread isn't the whole error. These are single steps on an ideal face, and not rates of growth.", "celsius": [150, 250, 350], "pressures_Pa": {"inhibitor": 100, "co-reactant": 100}}, "surfaces": {"Cu(111)": {"is": "bare Cu(111)", "work_function_eV": {"r²SCAN+rVV10": 4.93}}, "SiO₂": {"is": "amorphous SiO₂ with 4.1 OH per nm²", "note": "This is one patch of 1.5 nm² of one glass, whose sites differ from each other and from other patches'. It has strained small rings, and hollows about 5 Å deep.", "slab's_band_edges_from_the_vacuum_eV": {"r²SCAN+rVV10": {"highest_filled": -8.15, "lowest_empty": -1.93}, "HSE06-D3(BJ)": {"highest_filled": -9.09, "lowest_empty": -1.75}}}}, "precursor_on_the_clean_surfaces": {"Cu(111)": "It isn't given here.", "SiO₂": "It isn't given here."}, "inhibitor_on_the_clean_surfaces": {"Cu(111)": {"cell": "0.88 nm², 64 atoms before the gas, 4×4 k-points and 540 eV", "whole_molecule": {"held_by": "1 bond between its O and the face's Cu", "shortest_distances_Å": {"its O to the face's Cu": 2.15}, "bader_charge_of_the_bound_molecule_e": -0.08, "binding_energy_eV": {"r²SCAN+rVV10": -0.71, "rev-vdW-DF2": -0.5, "optB88-vdW": -0.59, "spread": "0.21 eV (30%)"}, "vibrations": "calculated", "desorption": {"log10_prefactor_per_second_at_250_C": 16.6, "log10_rate_constant_per_second": {"r²SCAN+rVV10": [10.4, 11.4], "rev-vdW-DF2": [11.4, 12.4, 13.1], "optB88-vdW": [10.4, 11.6, 12.4]}}}, "fastest_reaction_by_r²SCAN+rVV10_at_250_C": {"equation": "MeSO₃H → O₃SMe* + H*, by O–H scission", "doubts": ["Some of these results are doubtful; see the notes after them."], "sort": "scission of its O–H bond", "lengths_at_its_top_Å": {"O–H, parting": 1.3}, "bader_charge_of_the_gas's_atoms_at_its_end_e": -1.02, "barrier_eV": {"r²SCAN+rVV10": 0.34, "optB88-vdW": 0.48}, "reaction_energy_eV": {"r²SCAN+rVV10": -1.72, "rev-vdW-DF2": -1.12, "optB88-vdW": -1.2, "spread": "0.60 eV (35%)"}, "vibrations": "calculated", "log10_prefactor_per_second_at_250_C": 12.7, "notes_on_the_results": {"doubts": ["By r²SCAN+rVV10 at 250 °C its H could return within a second, so its rate holds only if that H is carried off.", "Its reaction energy is that of a lower form of the product, to which no way was calculated."]}}, "log10_rate_of_the_fastest_reaction_per_site_per_second": {"r²SCAN+rVV10": [5.4, 5.2, 4.9], "rev-vdW-DF2": [3.1, 2.7, 2.5], "optB88-vdW": [3.8, 3.3, 3.0], "spread": [2.3, 2.5, 2.4]}, "other_reactions": [{"equation": "MeSO₃H → CH₃O₃S* + H*, by C–H scission", "doubts": ["Some of these results are doubtful; see the notes after them."], "r²SCAN+rVV10": {"reaction_energy_eV": -0.46}, "notes_on_the_results": {"doubts": ["Its reaction energy is that of a lower form of the product, to which no way was calculated."]}}]}, "SiO₂": {"cell": "1.45 nm², 101 atoms before the gas, 1×1 k-points and 540 eV", "whole_molecule": {"held_by": "1 hydrogen bond between its H and the face's O and 2 hydrogen bonds between its O and the face's H", "shortest_distances_Å": {"its H to the face's O": 1.59, "its O to the face's H": 1.75}, "its_most_stretched_bond": "O–H, by 4%", "bader_charge_of_the_bound_molecule_e": -0.02, "binding_energy_eV": {"r²SCAN+rVV10": -1.24, "rev-vdW-DF2": -1.16, "optB88-vdW": -1.35, "HSE06-D3(BJ)": -1.32, "ωB97M-V": -1.25, "spread": "0.19 eV (15%)"}, "vibrations": "calculated", "desorption": {"log10_prefactor_per_second_at_250_C": 18.2, "log10_rate_constant_per_second": {"r²SCAN+rVV10": [4.4, 7.1], "rev-vdW-DF2": [5.4, 7.8, 9.5], "optB88-vdW": [3.1, 6.0, 8.0], "HSE06-D3(BJ)": [3.4, 6.2, 8.1], "ωB97M-V": [4.3, 7.0, 8.8]}}}, "fastest_reaction_by_r²SCAN+rVV10_at_250_C": {"equation": "OH* + MeSO₃H → O₃SMe* + H₂O", "sort": "condensation of its O–H with the face's O–H group", "lengths_at_its_top_Å": {"O–H, parting": 1.3, "Si–O, parting": 1.74, "H–O, forming": 1.12, "Si–O, forming": 2.12}, "barrier_eV": {"r²SCAN+rVV10": 0.64, "rev-vdW-DF2": 0.7, "optB88-vdW": 0.77, "HSE06-D3(BJ)": 0.75, "ωB97M-V": 0.72, "spread": "0.13 eV (20%)"}, "reaction_energy_with_the_by_product_in_the_gas_eV": {"r²SCAN+rVV10": -0.4, "rev-vdW-DF2": -0.35, "optB88-vdW": -0.44, "ωB97M-V": -0.42}, "desorption_barrier_of_the_by_product_eV": {"r²SCAN+rVV10": 0.44, "rev-vdW-DF2": 0.35, "optB88-vdW": 0.39, "HSE06-D3(BJ)": 0.37, "ωB97M-V": 0.43, "spread": "0.09 eV (20%)"}, "vibrations": "calculated", "log10_prefactor_per_second_at_250_C": 11.0}, "log10_rate_of_the_fastest_reaction_per_site_per_second": {"r²SCAN+rVV10": [4.2, 3.8, 2.9], "rev-vdW-DF2": [3.2, 2.5, 1.7], "optB88-vdW": [2.6, 3.5, 2.7], "HSE06-D3(BJ)": [2.9, 3.5, 2.7], "ωB97M-V": [3.2, 3.1, 2.3], "spread": [1.6, 1.3, 1.2]}, "other_reactions": [{"equation": "MeSO₃H → O₃SMe* + H*, by O–H scission, opening one of the face's Si–O bonds", "r²SCAN+rVV10": {"reaction_energy_eV": -1.16}, "notes_on_the_results": {"doubts": ["At 250 °C its product mostly falls back.", "A path with a saddle 0.14 eV lower was passed over, for its poorer product or its other stages."]}}]}}, "inhibitor_layers": {"Cu(111)": {"form": "a layer of CH₃SO₃ from MeSO₃H, held by O–Cu bonds (MeSO₃H → CH₃SO₃* + ½ H₂)", "molecules_in_the_cell": 8, "molecules_per_nm2": 5.4, "height_Å": 4.7, "bonds_to_the_face": {"O–Cu": {"for_each_molecule": 2.5, "mean_Å": 2.07}}, "share_of_the_face_hidden_from_above": 0.98, "widest_opening_from_above_Å": 0.8, "widest_opening_with_one_missing_Å": 2.4, "energy_of_adding_the_first_eV": {"r²SCAN+rVV10": -1.39, "rev-vdW-DF2": -0.95, "optB88-vdW": -1.07, "spread": "0.44 eV (32%)"}, "loss_by_heat": {"equation": "CH₃O₃S* → CH₃O₂S* + O*", "doubts": ["An acid's layer on a metal may also decompose by C–H scission, which wasn't searched, and so may go far sooner than this.", "Some of these results are doubtful; see the notes after them."], "top_eV": {"r²SCAN+rVV10": 1.83, "rev-vdW-DF2": 1.58, "optB88-vdW": 1.56, "spread": "0.27 eV (15%)"}, "reaction_energy_eV": {"r²SCAN+rVV10": 0.86, "rev-vdW-DF2": 0.8, "optB88-vdW": 0.75, "spread": "0.11 eV (13%)"}, "vibrations": "calculated and estimated", "log10_rate_of_crossing_its_top_per_molecule_per_second": {"r²SCAN+rVV10": [-7.8, -3.8, -1.0], "rev-vdW-DF2": [-4.9, -1.4, 1.0], "optB88-vdW": [-4.7, -1.2, 1.1], "spread": [3.1, 2.6, 2.1]}, "notes_on_the_results": {"doubts": ["By r²SCAN+rVV10 at 250 °C its product mostly falls back, so its rate of crossing is an upper limit on its decomposing by this path.", "In CH₃O₃S* → CH₃O₂S* + O* nothing was followed to the gas. Its products lie where the path ended, which may be far above their lowest places. So the molecule may decompose nearly as fast as it crosses that top."]}}, "loss_by_H₂O": {"equation": "CH₃O₃S* + H₂O → MeSO₃H + OH*", "doubts": ["Some of these results are doubtful; see the notes after them."], "top_eV": {"r²SCAN+rVV10": 0.15, "rev-vdW-DF2": 0.23, "optB88-vdW": 0.19, "spread": "0.08 eV (53%)"}, "vibrations": "calculated", "notes_on_the_results": {"doubts": ["This is of H₂O's binding. The face has rearranged under the bound molecule, in that 1 of its Cu–O bonds parted. The binding includes that, and no barrier to it was searched for.", "The layer is crowded, in that its weakest molecule gains 0.5 eV less than a lone one in r²SCAN+rVV10. Any one molecule's loss can relieve that, so a fast loss may only thin the layer."]}}}, "SiO₂": {"form": "a layer of CH₃SO₃ from MeSO₃H, held by O–Si bonds, in place of some of the face's OH (MeSO₃H + OH* → CH₃SO₃* + H₂O)", "molecules_in_the_cell": 5, "molecules_per_nm2": 3.4, "height_Å": 2.5, "bonds_to_the_face": {"O–Si": {"for_each_molecule": 1.0, "mean_Å": 1.65}}, "hydrogen_bonds": {"the face's O–H to its O": {"for_each_molecule": 0.2, "mean_Å": 1.81}}, "share_of_the_face_hidden_from_above": 0.73, "widest_opening_from_above_Å": 3.4, "widest_opening_with_one_missing_Å": 4.1, "face's_protons_left_in_the_cell": {"O–H": 1}, "energy_of_adding_the_first_eV": {"r²SCAN+rVV10": -0.46, "rev-vdW-DF2": -0.4, "optB88-vdW": -0.51, "HSE06-D3(BJ)": -0.53, "ωB97M-V": -0.5, "spread": "0.13 eV (28%)"}, "loss_by_heat": {"equation": "CH₃O₃S* + H* → MeSO₃H", "doubts": ["Some of these results are doubtful; see the notes after them."], "top_eV": {"r²SCAN+rVV10": 1.07, "rev-vdW-DF2": 0.94, "optB88-vdW": 1.0, "HSE06-D3(BJ)": 1.12, "ωB97M-V": 1.11, "spread": "0.18 eV (17%)"}, "reaction_energy_with_the_by_product_in_the_gas_eV": {"r²SCAN+rVV10": 1.88, "rev-vdW-DF2": 1.63, "optB88-vdW": 1.84, "HSE06-D3(BJ)": 1.91, "ωB97M-V": 1.87, "spread": "0.28 eV (15%)"}, "vibrations": "calculated", "log10_rate_per_molecule_per_second": {"r²SCAN+rVV10": [-3.0, 1.0, 3.7], "rev-vdW-DF2": [-0.1, 3.4], "optB88-vdW": [-2.6, 1.4, 4.0], "HSE06-D3(BJ)": [-3.4, 0.7, 3.4], "ωB97M-V": [-2.9, 1.1, 3.7]}, "notes_on_the_results": {"doubts": ["A stretch of its way has no located saddle, and a higher one may lie there.", "The step CH₃O₃S* + H* → MeSO₃H uses up a cell's 1 remaining acidic H, so by itself it can take at most 1 of its 5 molecules, and only thins the layer.", "The layer is crowded, in that its weakest molecule gains 0.5 eV less than a lone one in r²SCAN+rVV10. Any one molecule's loss can relieve that, so a fast loss may only thin the layer."]}}, "loss_by_H₂O": {"equation": "CH₃O₃S* + H₂O → MeSO₃H + OH*", "doubts": ["Some of these results are doubtful; see the notes after them."], "top_eV": {"r²SCAN+rVV10": 0.3, "rev-vdW-DF2": 0.43, "optB88-vdW": 0.39, "HSE06-D3(BJ)": 0.47, "ωB97M-V": 0.37, "spread": "0.17 eV (57%)"}, "the_same_with_the_product_settled_to_a_lower_form_which_the_rates_do_not_use_eV": {"r²SCAN+rVV10": 0.24, "rev-vdW-DF2": 0.18, "optB88-vdW": 0.31, "HSE06-D3(BJ)": 0.3, "ωB97M-V": 0.31, "spread": "0.13 eV (54%)"}, "vibrations": "calculated", "notes_on_the_results": {"doubts": ["The layer is crowded, in that its weakest molecule gains 0.5 eV less than a lone one in r²SCAN+rVV10. Any one molecule's loss can relieve that, so a fast loss may only thin the layer."]}}}}, "precursor_on_a_full_layer": {"Cu(111)": {"cell": "1.48 nm², with 172 atoms in the slab and its layer, 2×2 k-points and a cutoff of 540 eV", "whole_molecule": {"held_by": "no bond or hydrogen bond, going by distances", "shortest_distances_Å": {"its H to an inhibitor's H": 2.16}, "height_of_its_Hf_above_the_undisturbed_layer's_highest_heavy_atom_Å": 3.9, "bader_charge_of_the_bound_molecule_e": 0.02, "binding_energy_eV": {"r²SCAN+rVV10": -0.64, "rev-vdW-DF2": -0.54, "optB88-vdW": -0.83, "spread": "0.29 eV (45%)"}, "vibrations": "estimated", "desorption": {"log10_rate_constant_per_second": {"r²SCAN+rVV10": [12.8, "at once", "at once"], "rev-vdW-DF2": ["at once", "at once", "at once"], "optB88-vdW": [10.6, 12.2, "at once"]}}}, "fastest_reaction_by_r²SCAN+rVV10_at_250_C": {"equation": "Hf(NMe₂)₄ → C₈H₂₃HfN₄* + H*, by C–H scission", "doubts": ["Some of these results are doubtful; see the notes after them."], "sort": "scission of one of its C–H bonds", "lengths_at_its_top_Å": {"C–H, parting": 1.5}, "vibrations": "estimated", "log10_prefactor_per_second_at_250_C": 10.3, "notes_on_the_results": {"doubts": ["Its saddle wasn't followed down to the reactants and the products.", "The search met a form of the layer that lies 0.16 eV below the one that it was given, and its energies count from that.", "The search moved inhibitors by up to 3.8 Å across the face, and the energies include that. No barrier to those moves was calculated, so the layer may block more than this shows.", "Other bonds changed too, or an inhibitor was pushed up, and the energies include that."]}}, "other_reactions": [{"equation": "Hf(NMe₂)₄ → Hf(NMe₂)₃* + NMe₂*, where the product has changes beyond this equation (1 C–H bond parted)", "doubts": ["Some of these results are doubtful; see the notes after them."], "notes_on_the_results": {"doubts": ["At 250 °C its product mostly falls back.", "The search met a form of the layer that lies 0.16 eV below the one that it was given, and its energies count from that.", "The search moved inhibitors by up to 4.5 Å across the face, and the energies include that. No barrier to those moves was calculated, so the layer may block more than this shows.", "Other bonds changed too, or an inhibitor was pushed up, and the energies include that."]}}], "notes_on_the_results": {"doubts": ["The search met a form of the layer that lies 0.16 eV below the one that it was given, and its energies count from that."]}}, "SiO₂": {"note": "These take the layer as given, though r²SCAN+rVV10 doesn't show it to stay at 250 or 350 °C.", "cell": "1.45 nm², with 131 atoms in the slab and its layer, 1×1 k-points and a cutoff of 540 eV", "whole_molecule": {"held_by": "bonding of its Hf to an inhibitor's O", "shortest_distances_Å": {"its Hf to an inhibitor's O": 2.51}, "height_of_its_Hf_above_the_undisturbed_layer's_highest_heavy_atom_Å": 1.5, "bader_charge_of_the_bound_molecule_e": 0.05, "binding_energy_eV": {"r²SCAN+rVV10": -0.9, "rev-vdW-DF2": -0.73, "HSE06-D3(BJ)": -0.88, "ωB97M-V": -1.0}, "vibrations": "estimated", "desorption": {"log10_prefactor_per_second_at_250_C": 20.6, "log10_rate_constant_per_second": {"r²SCAN+rVV10": [11.0, 12.9, "at once"], "rev-vdW-DF2": ["at once", "at once", "at once"], "optB88-vdW": [8.7, 11.0, 12.5], "HSE06-D3(BJ)": [11.3, "at once", "at once"], "ωB97M-V": [9.9, 12.0, "at once"]}}}}}, "precursor_on_a_layer_with_one_molecule_missing": {"Cu(111)": {"cell": "1.48 nm², with 164 atoms in the slab and its layer, 2×2 k-points and a cutoff of 540 eV", "doubts": ["Some of these results are doubtful; see the notes after them."], "not_searched": ["No further reaction was searched, since in the learned potential the precursor reacts freely with the face itself."], "whole_molecule": {"held_by": "bonding of its Hf to an inhibitor's O", "shortest_distances_Å": {"its Hf to an inhibitor's O": 2.27}, "height_of_its_Hf_above_the_undisturbed_layer's_highest_heavy_atom_Å": 1.2, "bader_charge_of_the_bound_molecule_e": 0.64, "binding_energy_eV": {"r²SCAN+rVV10": -1.28, "optB88-vdW": -1.56}, "vibrations": "estimated", "desorption": {"log10_prefactor_per_second_at_250_C": 23.1, "log10_rate_constant_per_second": {"r²SCAN+rVV10": [8.1, 11.0, 12.9], "rev-vdW-DF2": [10.3, 12.8, "at once"], "optB88-vdW": [4.7, 8.2, 10.6], "spread": [5.6, 4.6, null]}}}, "fastest_reaction_by_r²SCAN+rVV10_at_250_C": {"equation": "Hf(NMe₂)₄ → C₈H₂₃HfN₄* + H*, by C–H scission", "doubts": ["Some of these results are doubtful; see the notes after them."], "sort": "scission of one of its C–H bonds", "lengths_at_its_top_Å": {"C–H, parting": 1.47}, "barrier_eV": {"r²SCAN+rVV10": 0.38, "rev-vdW-DF2": 0.44, "optB88-vdW": 0.48, "spread": "0.10 eV (26%)"}, "top_eV": {"r²SCAN+rVV10": -0.9, "rev-vdW-DF2": -0.65, "optB88-vdW": -1.08, "spread": "0.43 eV (48%)"}, "reaction_energy_eV": {"r²SCAN+rVV10": -1.76, "rev-vdW-DF2": -1.56, "optB88-vdW": -2.0, "spread": "0.44 eV (25%)"}, "vibrations": "estimated", "log10_prefactor_per_second_at_250_C": 12.8, "notes_on_the_results": {"doubts": ["By r²SCAN+rVV10 at 250 °C its H could return within a second, so its rate holds only if that H is carried off.", "Its saddle wasn't followed down to the reactants and the products.", "The search met a form of the layer that lies 0.38 eV below the one that it was given, and its energies count from that.", "The search moved inhibitors by up to 2.2 Å across the face, and the energies include that. No barrier to those moves was calculated, so the layer may block more than this shows."]}}, "log10_rate_of_the_fastest_reaction_per_site_per_second": {"r²SCAN+rVV10": [4.1, 2.7, 1.2], "rev-vdW-DF2": [2.0, 0.3, -0.7], "optB88-vdW": [4.1, 3.9, 2.7], "spread": [2.1, 3.6, 3.4]}, "notes_on_the_results": {"doubts": ["The search met a form of the layer that lies 0.38 eV below the one that it was given, and its energies count from that.", "The search moved inhibitors by up to 2.0 Å across the face, and the energies include that. No barrier to those moves was calculated, so the layer may block more than this shows."]}}, "SiO₂": {"note": "These take the layer as given, though r²SCAN+rVV10 doesn't show it to stay at 250 or 350 °C.", "cell": "1.45 nm², with 125 atoms in the slab and its layer, 1×1 k-points and a cutoff of 540 eV", "whole_molecule": {"held_by": "bonding of its Hf to an inhibitor's O", "shortest_distances_Å": {"its Hf to an inhibitor's O": 2.54}, "height_of_its_Hf_above_the_undisturbed_layer's_highest_heavy_atom_Å": 0.9, "bader_charge_of_the_bound_molecule_e": 0.04, "binding_energy_eV": {"r²SCAN+rVV10": -0.84, "rev-vdW-DF2": -0.66, "optB88-vdW": -1.02, "HSE06-D3(BJ)": -0.83, "ωB97M-V": -0.93, "spread": "0.36 eV (43%)"}, "vibrations": "estimated", "desorption": {"log10_rate_constant_per_second": {"r²SCAN+rVV10": [11.7, "at once", "at once"], "rev-vdW-DF2": ["at once", "at once", "at once"], "optB88-vdW": [9.5, 11.6, 13.0], "HSE06-D3(BJ)": [11.8, "at once", "at once"], "ωB97M-V": [10.7, 12.6, "at once"]}}}, "fastest_reaction_by_r²SCAN+rVV10_at_250_C": {"equation": "O–H* + Hf(NMe₂)₄ → O–Hf(NMe₂)₃* + HNMe₂", "doubts": ["Some of these results are doubtful; see the notes after them."], "sort": "exchange of its NMe₂ with the face's O–H", "lengths_at_its_top_Å": {"O–H, parting": 1.7, "H–N, forming": 1.04, "Hf–O, forming": 3.09}, "barrier_eV": {"r²SCAN+rVV10": 0.01, "rev-vdW-DF2": 0.06, "optB88-vdW": -0.11, "HSE06-D3(BJ)": 0.07, "ωB97M-V": -0.06, "spread": "0.18 eV"}, "top_eV": {"r²SCAN+rVV10": -0.83, "rev-vdW-DF2": -0.6, "optB88-vdW": -1.13, "HSE06-D3(BJ)": -0.76, "ωB97M-V": -0.98, "spread": "0.53 eV (64%)"}, "reaction_energy_with_the_by_product_in_the_gas_eV": {"r²SCAN+rVV10": -0.6, "optB88-vdW": -0.86, "HSE06-D3(BJ)": -0.65, "ωB97M-V": -0.71}, "desorption_barrier_of_the_by_product_eV": {"r²SCAN+rVV10": 0.51, "rev-vdW-DF2": 0.31, "optB88-vdW": 0.47, "HSE06-D3(BJ)": 0.35, "ωB97M-V": 0.61, "spread": "0.30 eV (59%)"}, "vibrations": "calculated and estimated", "log10_prefactor_per_second_at_250_C": 11.1, "notes_on_the_results": {"doubts": ["Its saddle wasn't followed down to the reactants and the products."]}}, "log10_rate_of_the_fastest_reaction_per_site_per_second": {"r²SCAN+rVV10": [2.2, 0.7, -0.3], "rev-vdW-DF2": [-0.5, -1.5, -2.1], "optB88-vdW": [4.1, 3.5, 2.2], "HSE06-D3(BJ)": [1.4, 0.0, -0.9], "ωB97M-V": [3.8, 2.2, 1.0], "spread": [4.6, 5.0, 4.3]}, "other_reactions": [{"equation": "[CH₃O₃S]* + Hf(NMe₂)₄ → NMe₂* + [CH₃O₃S]Hf(NMe₂)₃, where the inhibitor's group is in square brackets", "doubts": ["Some of these results are doubtful; see the notes after them."], "r²SCAN+rVV10": {"reaction_energy_with_the_by_product_in_the_gas_eV": -1.02}, "notes_on_the_results": {"doubts": ["Its saddle wasn't followed down to the reactants and the products."]}}]}}, "comparison": {"about": "These are calculated steps on ideal slabs, and no forecast of whether or where a film grows, even where the methods agree. A rule that we built on such steps called 22 of 50 published cases of selective deposition rightly (44%), where always saying “no selectivity” gets 25. What follows comes from the same states as the rates above. The precursor's uptake is how often an empty site gains it for at least a second. Where the bound molecule stays that long, every collision is assumed to count, less any that a calculated saddle before that state turns back. Otherwise it's the collisions times the chance of its likeliest reaction that leaves its central atom there. It has a range where a product can fall back or carry that atom off, or where the whole molecule, if it ignored its neighbours, would fill most sites but leaves within a second, as the further step that uses that state up takes a second or no time. Where r²SCAN+rVV10 has a by-product leave within that second, its calculated exit is the further step, and gives no range. By our own criterion the inhibitor stays where a lone molecule takes the layer's form within 100 s at 100 Pa, and then can't return to the gas within a second. A form that loses an H to a metal, or an acidic one to a bare metallic nitride's N or a metal's adsorbed O (whose hop to the metal is assumed), stays instead unless it's over 0.2 eV uphill in free energy, with that H adsorbed or gone as H₂ at 0.1 Pa, and always where we lack the H's energy. The layer is then taken to be complete, unless heat removes one of its molecules, or takes one over the top of a scission on a metal (other than a β hydrogen's), within a second, which may only thin it, and the precursor then has no rate. Nor has it where a form that wouldn't last crosses such a top, or loses one of two fragments other than H, sooner than it returns to the gas. Otherwise, where no form stays the surface is taken to be clean, though a few molecules may still break there, and where only another form does, whose layer wasn't calculated, the precursor has no rate. A layer is full by our own cut-off on what a further molecule gains, and a missing molecule's site is as it was before the inhibitor came. Further bonds, cross-links and reactions of a molecule's leftover ligands are left out, and only a few sorts of loss were searched. A form that has given off a by-product is assumed not to return, though on a hydroxylated oxide it might, by taking a neighbouring OH's proton.", "the_inhibitor's_fate": {"Cu(111)": {"note": "These leave out a possible way of decomposing, which wasn't searched.", "r²SCAN+rVV10": ["stays", "stays", "stays"], "rev-vdW-DF2": ["stays but may not fill its layer", "stays but may not fill its layer", "thins or decomposes"], "optB88-vdW": ["stays", "stays", "thins or decomposes"]}, "SiO₂": {"r²SCAN+rVV10": ["stays", "is thinned by heat", "is thinned by heat"], "rev-vdW-DF2": ["stays", "is thinned by heat", "is thinned by heat"], "optB88-vdW": ["stays", "is thinned by heat", "is thinned by heat"], "HSE06-D3(BJ)": ["stays", "is thinned by heat", "is thinned by heat"], "ωB97M-V": ["stays", "is thinned by heat", "is thinned by heat"]}}, "at_250_C": {"the inhibitor": "By r²SCAN+rVV10, on Cu(111) the inhibitor stays, and on SiO₂ it is thinned by heat. On Cu(111) the layer's form lasts only if the H that it loses is carried off. On Cu(111) H₂O removes a better-held molecule of the layer in about 10^1 s (CH₃O₃S* + H₂O → MeSO₃H + OH*, +0.8 eV), which may only thin it, as it's crowded. What that leaves can differ from the calculated gap. On Cu(111) the layer may decompose far sooner than calculated, by a scission that wasn't searched. On SiO₂ heat removes a better-held molecule of the layer in very roughly 10^-1 s (CH₃O₃S* + H* → MeSO₃H, +1.9 eV), but that uses up the acidic H, and so only thins it. What that leaves can differ from the calculated gap. On SiO₂ H₂O removes a better-held molecule of the layer in about 10^2 s (CH₃O₃S* + H₂O → MeSO₃H + OH*, +0.5 eV). What that leaves can differ from the calculated gap."}}}